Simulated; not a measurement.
{"material": "Cr₃Ga on GaN(000-1)", "family": "contacts to nitride semiconductors", "design": {"semiconductor": "GaN", "face": "(000-1)", "contact": "Cr3Ga"}, "name": "Cr₃Ga on GaN(000-1)", "semiconductor": "GaN", "semiconductor_face": "(000-1)", "contact": "Cr3Ga", "contact_structure": "relaxed from COD 1524415", "contact_space_group": "Pm-3n", "spin": "none, so any magnetic order is left out", "terminating_element": null, "segregated_element": null, "method": "Periodic cells of alternating semiconductor and contact, each with two interfaces and its own orientation of the contact, which takes the strain. The learned potential PET-MAD chose each cell's endings and arrangement. Our DFT code then relaxed all but the semiconductor's middle in r²SCAN (PAW, 480 eV). A barrier joins r²SCAN's Fermi level to the bulk's HSE06 band edges through the electrostatic potential in that middle, with spin–orbit coupling in the valence edge. It is the named face's, and the interface energy is the mean of that face's and the opposite one's. The interface energy is against the bulk semiconductor and the strained contact, whose strain energy is the learned potential's, at the chemical potentials given, which are in the middle of any range that is left free, and against the pure element for any added atoms. That with no reservoir has each cell at the potentials that favour it least, of those that the two crystals allow. A relaxation has settled once its forces are under 0.12 eV/Å and the next step promises under 0.03 eV, or once they are under 0.35 eV/Å and two steps have gained under 0.03 eV.", "check_against_measurements": {"summary": "This method failed its comparison with measurements on such contacts. Against published electron barriers of 13 contacts on GaN and AlN, it was 1.16 eV off (root mean square), though studies of n-type and p-type layers differ by more than that among themselves. Within one study, the difference between two contacts was 1.00 eV off, which is worse than the 0.42 eV of predicting none. AlGaN₂, BN, most compounds and interface energies are unchecked. That comparison came before the search was made to favour stoichiometric faces, and a rerun of most of its cases was still worse than predicting none. The calculated gaps of GaN and AlN are 3.15 and 5.61 eV, against a measured 3.43 (Liu et al., MRS Proceedings) and 6.02 (Physical Review B 82, 075208, 2010). So these values are this method's, and aren't known to be a real contact's.", "properties": {}}, "notes": ["with one cell, the barrier is that of the arrangement found, and another search could give a different one", "on this polar face the barrier is rough, as the potential's slope in the semiconductor's middle is followed in a straight line to the face", "every interface is clean and at 0 K; the search lets the outer 3 to 4 Å of each crystal mix, which for a reactive metal can take up most or all of the contact, as that may be only 11 Å thick", "the search is short and can miss the lowest arrangement, and the barriers have no image lowering or band bending", "the k-mesh is shifted to leave out the zone's centre, so states at a band's very edge aren't sampled; a negative barrier means that the Fermi level lies in the band, and its size is rough", "VASP supplied the band edges' small steps from the k-mesh to the true extrema, and the spin–orbit shift", "in choosing the cells, any more or less N than a stoichiometric face has was priced at whichever end of the semiconductor's range of chemical potentials favours it least", "the search could add or remove outer atoms, so the element that meets the contact needn't be the one that usually ends this face"], "electron_barrier_eV": 1.08, "hole_barrier_eV": 2.07, "hse06_band_gap_eV": 3.15, "interface_energy_J_per_m2": 2.41, "interface_energy_with_no_reservoir_J_per_m2": 2.41, "values_are": "means over the cells", "cells_without_a_result": 0, "barrier_standard_error_eV": 0.27, "barrier_standard_error_is": "from the 0.27 eV by which such a contact's cells usually scatter", "chemical_potentials_against_the_elements_eV": {"Ga": -0.1, "N": -1.2, "Cr": -0.03}, "cells": [{"contact_face": "(111)", "contact_strains_percent": [-1.0, -1.0], "area_angstrom2": 35.2, "formula": "Cr27Ga45N36", "electron_barrier_eV": 1.08, "hole_barrier_eV": 2.07, "interface_energy_J_per_m2": 2.41, "rough_electron_barrier_at_the_opposite_face_eV": 0.43, "k_mesh": [6, 6, 1], "largest_force_eV_per_angstrom": 0.07, "relaxation_settled": true, "thickest_mixed_layer_angstrom": 0.0, "contact_atoms": 36, "contact_atoms_over_3.6_angstrom_from_the_semiconductors": 24, "structure_from_the_learned_potential": {"lattice_angstrom": [[6.377, 0.0, 0.0], [3.188, 5.523, 0.0], [-0.006, 1.832, 35.765]], "species": ["Cr", "Cr", "Cr", "Ga", "Cr", "Cr", "Cr", "Ga", "Cr", "Cr", "Cr", "Ga", "Ga", "Ga", "N", "N", "N", "N", "Ga", "Ga", "Ga", "N", "N", "N", "N", "Ga", "Ga", "Ga", "Ga", "Ga", "Ga", "N", "N", "N", "N", "Ga", "Ga", "Ga", "Ga", "N", "N", "N", "N", "Ga", "Ga", "Ga", "Ga", "N", "N", "N", "N", "Ga", "Ga", "Ga", "Ga", "N", "N", "N", "N", "Ga", "Ga", "Ga", "Ga", "N", "N", "N", "N", "Ga", "Ga", "Ga", "Ga", "N", "N", "N", "N", "Ga", "Ga", "Ga", "Ga", "N", "N", "N", "N", "Ga", "Cr", "Cr", "Cr", "Ga", "Cr", "Cr", "Cr", "Ga", "Cr", "Cr", "Cr", "Ga", "Cr", "Cr", "Cr", "Ga", "Cr", "Cr", "Cr", "Ga", "Cr", "Cr", "Cr", "Ga"], "cartesian_positions_angstrom": [[6.334, 0.942, -15.074], [4.0, 2.249, -15.073], [7.222, 5.096, -15.072], [1.602, 2.761, -14.504], [3.199, 4.518, -13.568], [2.318, 0.5, -13.569], [5.662, 3.274, -13.572], [4.79, 0.925, -13.034], [7.07, 4.05, -12.544], [3.167, 2.907, -12.542], [0.946, 1.328, -12.539], [4.967, 2.717, -10.777], [3.136, 0.177, -10.778], [9.435, 5.385, -10.779], [3.284, 3.586, -10.086], [1.464, 0.885, -10.09], [6.412, 3.809, -10.082], [4.782, 0.919, -9.983], [1.595, 2.762, -10.523], [6.382, 3.724, -8.083], [4.784, 0.917, -8.068], [7.971, 2.758, -7.503], [4.817, 2.762, -7.459], [3.167, 0.024, -7.461], [6.364, -0.036, -7.46], [3.226, 3.651, -8.085], [1.552, 0.899, -8.087], [-0.003, -0.01, -5.493], [1.596, 2.76, -5.512], [3.182, 0.008, -5.494], [4.793, 2.762, -5.494], [4.783, 0.918, -4.882], [6.384, 3.686, -4.883], [1.586, 0.922, -4.882], [3.189, 3.672, -4.882], [4.783, 0.92, -2.917], [6.377, 3.682, -2.917], [1.594, 0.92, -2.917], [3.188, 3.682, -2.917], [0.0, 0.0, -2.277], [1.594, 2.761, -2.277], [3.188, 0.0, -2.277], [4.783, 2.761, -2.277], [0.0, 0.0, -0.32], [1.594, 2.761, -0.32], [3.188, 0.0, -0.32], [4.783, 2.761, -0.32], [4.783, 0.92, 0.32], [6.377, 3.682, 0.32], [1.594, 0.92, 0.32], [3.188, 3.682, 0.32], [4.783, 0.92, 2.277], [6.377, 3.682, 2.277], [1.594, 0.92, 2.277], [3.188, 3.682, 2.277], [0.0, 0.0, 2.917], [1.594, 2.761, 2.917], [3.188, 0.0, 2.917], [4.783, 2.761, 2.917], [0.004, 0.006, 4.864], [1.596, 2.76, 4.864], [3.185, 0.003, 4.864], [4.784, 2.764, 4.859], [4.781, 0.924, 5.506], [6.377, 3.682, 5.506], [1.595, 0.923, 5.529], [3.19, 3.686, 5.505], [3.187, 3.695, 7.443], [4.776, 0.92, 7.443], [6.385, 3.682, 7.444], [1.596, 0.925, 7.484], [4.781, 2.765, 8.095], [6.358, 0.004, 8.105], [6.387, 5.509, 8.106], [1.604, 2.782, 8.107], [4.78, 2.765, 10.024], [6.331, 0.015, 10.051], [6.395, 5.479, 10.053], [1.629, 2.804, 10.055], [1.596, 0.926, 10.491], [6.386, 3.643, 10.738], [4.744, 0.934, 10.738], [3.218, 3.719, 10.744], [1.597, 0.924, 12.35], [6.049, 3.208, 12.596], [4.551, 1.426, 12.602], [3.751, 3.666, 12.61], [7.96, 4.596, 13.469], [6.337, 0.954, 14.141], [5.551, 5.007, 14.147], [2.452, 2.306, 14.145], [4.785, 2.756, 14.824], [3.186, 4.626, 15.418], [7.2, 3.201, 15.417], [3.958, 0.441, 15.419], [1.591, 0.918, 16.084], [5.593, 1.366, 16.761], [5.575, 4.156, 16.761], [3.173, 2.746, 16.761], [7.968, 4.595, 17.427], [3.167, 0.926, 18.073], [4.004, 5.068, 18.073], [7.173, 2.271, 18.075], [4.782, 2.755, 18.689], [2.433, 3.202, 19.398], [5.567, 0.497, 19.4], [6.345, 4.566, 19.402], [1.593, 0.914, 20.122]]}, "structure_relaxed_in_r2scan": {"lattice_angstrom": [[6.377, 0.0, 0.0], [3.188, 5.523, 0.0], [-0.015, 1.832, 35.835]], "species": ["Cr", "Cr", "Cr", "Ga", "Cr", "Cr", "Cr", "Ga", "Cr", "Cr", "Cr", "Ga", "Ga", "Ga", "N", "N", "N", "N", "Ga", "Ga", "Ga", "N", "N", "N", "N", "Ga", "Ga", "Ga", "Ga", "Ga", "Ga", "N", "N", "N", "N", "Ga", "Ga", "Ga", "Ga", "N", "N", "N", "N", "Ga", "Ga", "Ga", "Ga", "N", "N", "N", "N", "Ga", "Ga", "Ga", "Ga", "N", "N", "N", "N", "Ga", "Ga", "Ga", "Ga", "N", "N", "N", "N", "Ga", "Ga", "Ga", "Ga", "N", "N", "N", "N", "Ga", "Ga", "Ga", "Ga", "N", "N", "N", "N", "Ga", "Cr", "Cr", "Cr", "Ga", "Cr", "Cr", "Cr", "Ga", "Cr", "Cr", "Cr", "Ga", "Cr", "Cr", "Cr", "Ga", "Cr", "Cr", "Cr", "Ga", "Cr", "Cr", "Cr", "Ga"], "cartesian_positions_angstrom": [[6.358, 0.97, -15.105], [3.99, 2.282, -15.123], [7.23, 5.102, -15.093], [1.607, 2.792, -14.484], [3.212, 4.557, -13.562], [2.357, 0.53, -13.568], [5.651, 3.31, -13.539], [4.793, 0.95, -13.1], [7.102, 4.08, -12.544], [3.18, 2.887, -12.532], [0.9, 1.329, -12.556], [4.963, 2.734, -10.801], [3.124, 0.17, -10.81], [9.459, 5.384, -10.801], [3.266, 3.598, -10.065], [1.485, 0.894, -10.064], [6.41, 3.793, -10.062], [4.786, 0.918, -10.022], [1.591, 2.76, -10.544], [6.38, 3.723, -8.095], [4.782, 0.918, -8.107], [7.97, 2.76, -7.488], [4.812, 2.76, -7.458], [3.172, 0.025, -7.456], [6.361, -0.029, -7.458], [3.221, 3.655, -8.096], [1.556, 0.901, -8.094], [-0.002, -0.008, -5.504], [1.596, 2.762, -5.516], [3.186, 0.009, -5.503], [4.795, 2.762, -5.504], [4.785, 0.921, -4.873], [6.385, 3.688, -4.875], [1.589, 0.924, -4.875], [3.192, 3.674, -4.875], [4.783, 0.92, -2.917], [6.377, 3.682, -2.917], [1.594, 0.92, -2.917], [3.188, 3.682, -2.917], [0.0, 0.0, -2.277], [1.594, 2.761, -2.277], [3.188, 0.0, -2.277], [4.783, 2.761, -2.277], [0.0, 0.0, -0.32], [1.594, 2.761, -0.32], [3.188, 0.0, -0.32], [4.783, 2.761, -0.32], [4.783, 0.92, 0.32], [6.377, 3.682, 0.32], [1.594, 0.92, 0.32], [3.188, 3.682, 0.32], [4.783, 0.92, 2.277], [6.377, 3.682, 2.277], [1.594, 0.92, 2.277], [3.188, 3.682, 2.277], [0.0, 0.0, 2.917], [1.594, 2.761, 2.917], [3.188, 0.0, 2.917], [4.783, 2.761, 2.917], [0.004, 0.004, 4.875], [1.598, 2.758, 4.874], [3.188, -0.0, 4.874], [4.785, 2.762, 4.871], [4.783, 0.921, 5.503], [6.38, 3.679, 5.502], [1.598, 0.92, 5.526], [3.192, 3.684, 5.5], [3.188, 3.688, 7.452], [4.774, 0.917, 7.457], [6.382, 3.674, 7.455], [1.597, 0.917, 7.498], [4.779, 2.761, 8.084], [6.359, -0.001, 8.101], [6.388, 5.502, 8.108], [1.604, 2.774, 8.099], [4.777, 2.77, 10.044], [6.332, 0.021, 10.063], [6.396, 5.467, 10.074], [1.632, 2.793, 10.063], [1.602, 0.918, 10.515], [6.388, 3.621, 10.744], [4.744, 0.943, 10.74], [3.214, 3.721, 10.748], [1.608, 0.913, 12.392], [6.036, 3.165, 12.628], [4.614, 1.47, 12.622], [3.709, 3.645, 12.642], [7.935, 4.605, 13.493], [6.348, 0.973, 14.207], [5.504, 5.003, 14.212], [2.486, 2.316, 14.186], [4.787, 2.762, 14.859], [3.193, 4.612, 15.441], [7.166, 3.216, 15.452], [3.961, 0.458, 15.428], [1.596, 0.927, 16.126], [5.609, 1.397, 16.82], [5.582, 4.165, 16.813], [3.188, 2.733, 16.817], [7.98, 4.611, 17.452], [3.174, 0.939, 18.114], [4.001, 5.094, 18.13], [7.17, 2.287, 18.106], [4.784, 2.771, 18.75], [2.437, 3.248, 19.473], [5.586, 0.496, 19.453], [6.363, 4.583, 19.454], [1.605, 0.943, 20.187]]}}], "run_times": ["structure search with the learned potential PET-MAD (108 atoms): 776 s on 16 vCPUs (AMD EPYC).", "r²SCAN relaxation in our DFT code (108 atoms): 137 s on 16 vCPUs (AMD EPYC).", "r²SCAN single point in our DFT code (108 atoms): 656 s on 16 vCPUs (AMD EPYC)."]}